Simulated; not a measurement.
{"material": "amorphous SiO₂/largely crystalline HfO₂ with an oxide layer of 75% B and 25% Ga", "family": "dipole layers between amorphous silica and largely crystalline hafnia", "design": {"dopant": "B", "codopant": "Ga", "share": 25}, "added_cations_1e14_per_cm2": {"B": 5.44, "Ga": 1.81}, "method": "Learned potentials made this structure. NEP89 quenched the two films, and PET-MAD relaxed them, and then, with every mass set to 25 u, melted the middle of the stack at 5000 K, held it at 3200 K for 4.5 ps, cooled it to 1400 K in 9 ps and then to 100 K, and relaxed it. r²SCAN at 500 eV (PAW, Γ point, dipole correction) then relaxed it for up to 12 steps, towards 0.12 eV/Å. Atoms tagged 0 stayed where the potentials put them, and those tagged 2 moved as one body. The undoped stacks' and crystalline oxides' values were calculated beforehand in the DFT code, with the same PAW files. A threshold shift is the vacuum step of a blank, which is the same stack with a layer of HfO₂, less this stack's.", "check_against_measurements": "This method missed its check: for six elements, differences between mean shifts were 0.32 V off, where 0.25 was allowed and predicting no change gives 0.44. That supports a large change's direction, and not its size. The other quantities are unchecked. No measured shift was compared for B. No measured shift was compared for Ga.", "limits": "There is no silicon channel, gate metal or fixed charge, and the layer was put at the interface by hand. The potentials have no explicit long-range electrostatics. PET-MAD's energies favour large dipoles more than r²SCAN's do, so it probably exaggerates differences between layers. The slab's free faces can set its gap. The melt's height is fixed by an assumed volume for each oxide, which the added thickness mostly repeats.", "note": "This is one small glass. Its step scatters from glass to glass by 0.6 to 1.2 V, depending on the layer, so only the mean of many is a prediction. A state's shares are as the DFT code divides it among the atoms, and another division would give other shares.", "zero_of_the_shifts": "The blank only adds HfO₂ to HfO₂, which should shift nothing, yet its vacuum step lies 0.26 ± 0.05 V from that of the stack with no layer, for an unknown cause. So the zero of these shifts is unsure by about that much, and those from the blank were mostly more negative than the measured ones.", "threshold_shift_of_all_cells_V": {"mean": 0.026, "standard_error": 0.08, "cells": 128, "mean_from_the_stack_with_no_layer": 0.29}, "r2SCAN": {"vacuum_step_hafnia_less_silica_eV": -2.314, "slab_gap_eV": 3.909, "highest_filled_state_shares": {"O": 0.94, "Si": 0.0, "Hf": 0.04, "B": 0.02, "Ga": 0.0}, "lowest_empty_state_shares": {"O": 0.4, "Si": 0.0, "Hf": 0.6, "B": 0.0, "Ga": 0.0}, "threshold_shift_V": 0.453, "largest_force_left_eV_per_angstrom": 0.11, "dopants": {"B": {"effective_coordination_number": 3.04, "oxygen_bond_angstrom": 1.383, "share_of_its_oxygens_on_Si": 0.29, "share_of_its_oxygens_on_Hf": 0.59}, "Ga": {"effective_coordination_number": 3.77, "oxygen_bond_angstrom": 1.834, "share_of_its_oxygens_on_Si": 0.38, "share_of_its_oxygens_on_Hf": 0.62}}, "Si_O_Si_bridges": 40, "oxygens_on_one_Si": 16, "O_O_bonds": 0}, "structure_from_the_learned_potentials": {"cell_angstrom": [10.5, 10.5, 28.0], "elements": "O O O O Si O Si O O O O O Si O O Si Si Si O Si Si O O O Si O Si O O Si O O O Si O O O O O Si Si O O Si O O O O O Si Si O O O O O O Si Si O Si O O O Si Si O O Si O O Si O Hf Hf O O O O O O O O O O O O Hf O O Hf Hf O O O Hf Hf O O Hf O Hf Hf O Hf Hf Hf Hf O O Hf O Hf O O O O O O O O O O Hf O O O O Hf Hf Hf Hf O O O O Hf O Hf O O Hf O O O B O O B O O B O O Ga O B Ga B B O O O O", "tags": "01001111001000010100011011110001001000001110110010001011111100011010110121211222221112211222122211121112112111222212111121112122211212222221211111111111111111111111", "positions_angstrom": [[7.958, 3.794, 7.362], [6.292, 8.709, 9.742], [5.118, 6.359, 5.062], [9.864, 5.05, 5.811], [2.921, 9.676, 9.257], [0.961, 2.891, 9.599], [4.443, 4.303, 9.788], [1.154, 9.84, 16.757], [9.252, 0.925, 7.513], [0.346, 1.408, 5.38], [5.941, 3.753, 9.402], [6.62, 9.999, 7.376], [1.799, 3.466, 8.324], [5.679, 4.941, 7.151], [5.818, 0.955, 5.203], [1.693, 7.83, 11.055], [1.825, 1.175, 6.058], [0.35, 4.436, 17.932], [1.164, 7.209, 6.269], [4.845, 2.131, 5.754], [5.746, 4.946, 5.518], [5.711, 0.111, 11.49], [1.454, 2.547, 15.014], [1.703, 10.051, 6.064], [0.983, 1.374, 10.242], [4.262, 6.182, 12.904], [8.301, 7.481, 11.965], [9.097, 5.223, 14.735], [5.318, 7.782, 7.392], [0.31, 5.913, 6.843], [3.46, 8.271, 5.717], [3.813, 4.032, 11.309], [8.858, 8.914, 8.542], [5.643, 9.071, 8.325], [3.007, 8.59, 10.454], [2.117, 8.838, 8.142], [7.311, 4.863, 5.053], [4.976, 3.59, 5.002], [1.847, 2.175, 7.346], [2.095, 8.552, 6.544], [9.567, 7.549, 9.194], [1.412, 8.778, 12.361], [7.721, 0.414, 9.797], [9.296, 1.217, 5.884], [8.657, 6.96, 10.425], [3.336, 3.806, 8.722], [4.357, 10.012, 8.643], [9.771, 6.56, 7.868], [9.52, 7.485, 13.041], [6.4, 3.652, 7.835], [5.002, 7.804, 5.792], [8.697, 2.614, 5.308], [0.474, 7.832, 9.995], [8.28, 0.032, 5.334], [10.277, 0.406, 9.762], [4.475, 5.846, 17.262], [4.424, 5.937, 10.072], [9.006, 0.035, 8.849], [6.932, 9.841, 10.729], [2.14, 6.323, 11.442], [6.719, 10.214, 5.739], [3.318, 1.574, 5.48], [5.481, 2.404, 7.264], [0.948, 1.464, 11.836], [2.339, 9.764, 13.235], [8.514, 4.124, 5.866], [2.309, 0.58, 9.728], [6.064, 8.851, 5.114], [7.888, 1.529, 15.529], [7.128, 6.591, 12.618], [1.253, 4.799, 7.575], [3.646, 5.681, 11.523], [6.261, 2.379, 21.175], [5.477, 7.619, 17.147], [7.725, 2.376, 22.567], [9.184, 8.463, 16.169], [10.068, 4.196, 19.417], [1.007, 5.879, 21.178], [1.008, 9.383, 21.174], [1.01, 2.382, 21.184], [8.983, 9.392, 20.977], [3.772, 7.633, 22.933], [10.201, 0.628, 19.189], [7.926, 9.42, 18.57], [1.211, 7.07, 15.336], [6.578, 4.124, 22.997], [3.735, 9.393, 20.978], [9.817, 9.607, 17.647], [5.674, 2.243, 17.665], [3.77, 4.131, 22.944], [5.148, 7.627, 21.468], [7.73, 5.876, 22.566], [4.733, 4.196, 19.214], [1.333, 7.632, 22.986], [8.986, 2.38, 20.985], [5.142, 0.629, 21.467], [6.585, 0.428, 18.222], [4.897, 0.385, 19.337], [5.825, 9.689, 16.628], [10.392, 0.632, 21.469], [2.601, 0.66, 18.382], [5.989, 4.321, 17.451], [3.927, 2.218, 18.761], [6.583, 7.627, 22.993], [3.195, 9.278, 18.944], [0.269, 1.965, 13.62], [7.73, 9.38, 22.563], [3.29, 6.012, 18.918], [5.228, 7.535, 14.996], [7.567, 1.319, 19.496], [2.48, 5.879, 22.563], [6.257, 9.378, 21.178], [2.478, 2.38, 22.572], [9.018, 4.131, 22.94], [2.154, 7.638, 19.232], [1.326, 0.629, 22.996], [5.282, 9.076, 13.227], [3.179, 2.791, 17.085], [7.608, 7.522, 19.848], [1.862, 4.827, 18.313], [9.017, 0.628, 22.942], [7.612, 4.096, 18.616], [8.395, 0.977, 17.009], [8.496, 5.932, 18.861], [6.575, 0.629, 22.992], [3.55, 0.023, 12.463], [3.768, 0.632, 22.94], [1.329, 4.133, 22.998], [10.395, 7.632, 21.465], [9.136, 2.299, 18.846], [9.828, 7.039, 14.944], [10.394, 4.128, 21.472], [6.048, 4.821, 15.1], [8.985, 5.882, 20.981], [9.022, 7.633, 22.934], [3.737, 5.877, 20.981], [2.479, 9.384, 22.562], [3.735, 2.384, 20.986], [5.142, 4.125, 21.472], [9.95, 5.707, 17.429], [6.259, 5.875, 21.181], [2.291, 1.254, 16.217], [4.834, 7.792, 19.143], [3.203, 8.715, 14.304], [4.097, 0.529, 15.601], [4.562, 8.424, 14.173], [3.529, 8.459, 17.079], [9.044, 1.348, 14.468], [8.443, 8.577, 19.597], [1.501, 0.15, 14.253], [7.88, 9.058, 11.764], [8.971, 4.29, 13.746], [6.988, 6.28, 17.451], [7.637, 3.828, 13.576], [5.838, 6.137, 13.754], [7.413, 3.124, 15.855], [5.397, 0.212, 15.734], [2.119, 8.452, 15.934], [4.839, 10.091, 12.38], [7.044, 3.942, 14.787], [10.5, 2.973, 17.351], [6.446, 0.871, 15.114], [9.974, 3.712, 13.087], [9.787, 8.084, 19.126]]}, "structure_after_r2SCAN": {"cell_angstrom": [10.5, 10.5, 28.0], "elements": "O O O O Si O Si O O O O O Si O O Si Si Si O Si Si O O O Si O Si O O Si O O O Si O O O O O Si Si O O Si O O O O O Si Si O O O O O O Si Si O Si O O O Si Si O O Si O O Si O Hf Hf O O O O O O O O O O O O Hf O O Hf Hf O O O Hf Hf O O Hf O Hf Hf O Hf Hf Hf Hf O O Hf O Hf O O O O O O O O O O Hf O O O O Hf Hf Hf Hf O O O O Hf O Hf O O Hf O O O B O O B O O B O O Ga O B Ga B B O O O O", "tags": "01001111001000010100011011110001001000001110110010001011111100011010110121211222221112211222122211121112112111222212111121112122211212222221211111111111111111111111", "positions_angstrom": [[7.958, 3.794, 7.362], [6.298, 8.72, 9.743], [5.118, 6.359, 5.062], [9.864, 5.05, 5.811], [2.927, 9.668, 9.248], [0.949, 2.884, 9.587], [4.437, 4.309, 9.78], [1.061, 9.897, 16.696], [9.252, 0.925, 7.513], [0.346, 1.408, 5.38], [5.937, 3.767, 9.402], [6.62, 9.999, 7.376], [1.799, 3.466, 8.324], [5.679, 4.941, 7.151], [5.818, 0.955, 5.203], [1.675, 7.838, 11.017], [1.825, 1.175, 6.058], [0.222, 4.601, 17.702], [1.164, 7.209, 6.269], [4.845, 2.131, 5.754], [5.746, 4.946, 5.518], [5.697, 0.169, 11.426], [1.314, 2.617, 14.884], [1.703, 10.051, 6.064], [0.991, 1.358, 10.19], [4.221, 6.223, 12.855], [8.285, 7.533, 11.956], [9.075, 5.171, 14.561], [5.318, 7.782, 7.392], [0.31, 5.913, 6.843], [3.46, 8.271, 5.717], [3.8, 4.045, 11.301], [8.858, 8.914, 8.542], [5.643, 9.071, 8.325], [3.013, 8.58, 10.443], [2.117, 8.838, 8.142], [7.311, 4.863, 5.053], [4.976, 3.59, 5.002], [1.847, 2.175, 7.346], [2.095, 8.552, 6.544], [9.559, 7.551, 9.183], [1.354, 8.836, 12.274], [7.723, 0.437, 9.774], [9.296, 1.217, 5.884], [8.665, 6.987, 10.433], [3.333, 3.799, 8.721], [4.357, 10.012, 8.643], [9.771, 6.56, 7.868], [9.461, 7.509, 13.074], [6.4, 3.652, 7.835], [5.002, 7.804, 5.792], [8.697, 2.614, 5.308], [0.476, 7.837, 9.948], [8.28, 0.032, 5.334], [10.278, 0.386, 9.754], [4.395, 5.98, 17.098], [4.386, 5.945, 10.044], [9.003, 0.032, 8.839], [6.93, 9.874, 10.709], [2.097, 6.328, 11.42], [6.719, 10.214, 5.739], [3.318, 1.574, 5.48], [5.481, 2.404, 7.264], [1.012, 1.41, 11.786], [2.293, 9.828, 13.124], [8.514, 4.124, 5.866], [2.313, 0.58, 9.673], [6.064, 8.851, 5.114], [7.832, 1.56, 15.328], [7.078, 6.649, 12.546], [1.253, 4.799, 7.575], [3.604, 5.689, 11.489], [6.103, 2.524, 20.98], [5.396, 7.762, 17.014], [7.568, 2.522, 22.372], [9.075, 8.527, 16.078], [9.959, 4.396, 19.202], [0.85, 6.024, 20.983], [0.85, 9.529, 20.979], [0.853, 2.527, 20.989], [8.826, 9.537, 20.782], [3.614, 7.778, 22.738], [10.058, 0.79, 19.033], [7.778, 9.576, 18.437], [1.136, 7.128, 15.25], [6.42, 4.27, 22.802], [3.577, 9.538, 20.783], [9.672, 9.737, 17.48], [5.562, 2.402, 17.454], [3.612, 4.276, 22.749], [4.99, 7.772, 21.273], [7.572, 6.021, 22.371], [4.594, 4.335, 19.037], [1.175, 7.777, 22.791], [8.828, 2.525, 20.79], [4.984, 0.774, 21.272], [6.458, 0.573, 18.016], [4.778, 0.525, 19.135], [5.737, 9.786, 16.441], [10.234, 0.777, 21.274], [2.476, 0.824, 18.211], [5.889, 4.457, 17.278], [3.816, 2.372, 18.557], [6.425, 7.772, 22.798], [3.035, 9.416, 18.746], [0.193, 1.993, 13.466], [7.572, 9.526, 22.368], [3.169, 6.161, 18.717], [5.173, 7.593, 14.894], [7.407, 1.551, 19.243], [2.322, 6.024, 22.368], [6.1, 9.524, 20.983], [2.321, 2.526, 22.377], [8.86, 4.276, 22.745], [2.011, 7.772, 19.048], [1.168, 0.774, 22.801], [5.238, 9.126, 13.132], [3.075, 2.917, 16.879], [7.443, 7.675, 19.697], [1.735, 4.99, 18.073], [8.859, 0.774, 22.747], [7.503, 4.272, 18.449], [8.328, 1.017, 16.815], [8.384, 6.13, 18.675], [6.417, 0.774, 22.797], [3.516, 0.085, 12.372], [3.61, 0.777, 22.745], [1.172, 4.278, 22.803], [10.237, 7.777, 21.27], [9.017, 2.468, 18.653], [9.747, 6.996, 14.971], [10.236, 4.274, 21.277], [6.044, 4.876, 15.017], [8.827, 6.027, 20.786], [8.864, 7.778, 22.739], [3.58, 6.022, 20.786], [2.321, 9.529, 22.367], [3.577, 2.529, 20.791], [4.984, 4.271, 21.277], [9.821, 5.874, 17.168], [6.101, 6.02, 20.986], [2.212, 1.342, 16.054], [4.679, 7.924, 18.989], [3.15, 8.75, 14.174], [4.02, 0.63, 15.429], [4.505, 8.462, 14.054], [3.435, 8.578, 16.914], [8.977, 1.323, 14.274], [8.29, 8.73, 19.457], [1.465, 0.166, 14.199], [7.888, 9.118, 11.755], [8.896, 4.286, 13.545], [6.91, 6.446, 17.268], [7.54, 3.874, 13.401], [5.801, 6.194, 13.681], [7.422, 3.148, 15.676], [5.314, 0.301, 15.542], [2.009, 8.56, 15.771], [4.805, 10.149, 12.293], [7.021, 3.985, 14.645], [10.328, 3.146, 17.139], [6.369, 0.947, 14.926], [9.866, 3.677, 12.852], [9.627, 8.188, 18.978]]}, "run_times": ["melt and quench of 2 cells with the learned potential PET-MAD, 64 runs (164 atoms): 2,203 to 5,410 s each on 4 vCPUs (AMD EPYC, Intel Xeon).", "r²SCAN relaxation, 128 runs (164 atoms): 99 to 746 s each on 16 vCPUs (AMD EPYC, Intel Xeon).", "HSE06 single point, 4 runs (164 atoms): 382 to 985 s each on 16 vCPUs (AMD EPYC, Intel Xeon)."]}